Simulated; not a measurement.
{"series": "Permittivity and gap: rutile TiO₂ with 1 La for Ti and 1 M for Ti in 8 formula units, in the lowest arrangement found, stress-free", "what_changes": "M", "about": "These values are gathered from the members' own records, and the series may have further members that aren't given here. A pair of members is compared in the methods that have both. The methods disagree on it if two put it in opposite orders, each by more than any stated margin, and it's otherwise too close to tell if one is within that margin. Signs are counted likewise. A percentage is null where the mean size is within the margin. Agreement between methods doesn't show that they're right.", "quantities": [{"quantity": "1000 over the mean static permittivity", "methods_and_checks": ["DFT in VASP at 0 K, in small ordered cells, from structures that the learned potential PET-MAD proposed. Each functional has its own relaxations. A ferroelectric cell's permittivity is that of one frozen domain. So a dopant or strain that makes it more polar can lower it here, and yet raise it at room temperature, by bringing the Curie point nearer. No such permittivity has a check against measurements. Of the checks against measurements that bear on such cells, r²SCAN+rVV10 passed 1 and missed 3, as the members' records say. It missed the check of changes with doping and alloying. A doped cell is one arrangement in one shape of cell, either of which can decide the sign of a change. Undoped rutile TiO₂ is much too soft here. Its permittivity in r²SCAN+rVV10 is about 270 along a and 440 along c, against a measured 90 and 167 at room temperature, and 115 and 251 at 4 K (Samara and Peercy). So it probably turns polar too readily with strain or dopants. In PBEsol even the stress-free crystal distorts, by its vibration at (½, ½, ¼), which the real one doesn't."], "members": [{"member": "P", "note": "As the cell repeats, its added La and P atoms form endless rows of sites under 4.7 Å apart. By formal charges, its ions' shifts give a polarisation in µC/cm² of 49.6 in r²SCAN+rVV10, 49.5 in PBEsol and 49.6 in the LDA. Its own record lists a doubt.", "r²SCAN+rVV10": 40.8, "PBEsol": 40.2, "LDA": 43.2}, {"member": "Sb", "note": "As the cell repeats, its added Sb and La atoms form endless sheets of sites under 4.7 Å apart. By formal charges, its ions' shifts give a polarisation in µC/cm² of 7.3 in r²SCAN+rVV10, 6.1 in PBEsol and 8.4 in the LDA. Its own record lists a doubt.", "r²SCAN+rVV10": 26.8, "PBEsol": 27.2, "LDA": 22.5}, {"member": "Ta", "note": "As the cell repeats, its added La and Ta atoms form endless rows of sites under 4.7 Å apart. By formal charges, its ions' shifts give a polarisation in µC/cm² of 19 in r²SCAN+rVV10, 22.7 in PBEsol and 16.9 in the LDA. The rutile cell ends in another form in PBEsol than in the LDA, so their values are for different structures, in which some distances differ by about 0.5 Å or more, even at one volume. Its own record lists a doubt.", "r²SCAN+rVV10": 26.0, "PBEsol": 30.1, "LDA": 24.0}, {"member": "V", "note": "As the cell repeats, its added La and V atoms form endless rows of sites under 4.7 Å apart. By formal charges, its ions' shifts give a polarisation in µC/cm² of 15.2 in r²SCAN+rVV10, 17.6 in PBEsol and 16.2 in the LDA. Its own record lists a doubt.", "r²SCAN+rVV10": 28.8, "PBEsol": 28.5, "LDA": 28.6}], "agreement": {"margin": 0.5, "all methods": {"on_each_member's_sign": {"agree": 4, "disagree": 0}, "on_each_pair's_order": {"agree": 4, "disagree": 2}}, "PBEsol against r²SCAN+rVV10": {"on_each_member's_sign": {"agree": 4, "disagree": 0}, "on_each_pair's_order": {"agree": 4, "disagree": 2}, "mean_difference": 0.9, "mean_absolute_difference_as_percent_of_the_mean_size": 4.4, "mean_absolute_difference_in_changes_between_members_as_percent_of_their_mean_size": 31.9}, "LDA against r²SCAN+rVV10": {"on_each_member's_sign": {"agree": 4, "disagree": 0}, "on_each_pair's_order": {"agree": 5, "disagree": 1}, "mean_difference": -1.02, "mean_absolute_difference_as_percent_of_the_mean_size": 7.3, "mean_absolute_difference_in_changes_between_members_as_percent_of_their_mean_size": 47.2}}}, {"quantity": "the permittivity between fields of ±1 MV/cm along the most polarisable axis", "methods_and_checks": ["DFT in VASP at 0 K, in small ordered cells, from structures that the learned potential PET-MAD proposed. Each functional has its own relaxations. Of the checks against measurements that bear on such cells, r²SCAN+rVV10 passed none and missed 1, as the members' records say. A doped cell is one arrangement in one shape of cell, either of which can decide the sign of a change."], "members": [{"member": "P", "note": "As the cell repeats, its added La and P atoms form endless rows of sites under 4.7 Å apart. Its own record lists a doubt.", "r²SCAN+rVV10": 28.2, "PBEsol": 27.3, "LDA": 26.0}, {"member": "Sb", "note": "As the cell repeats, its added Sb and La atoms form endless sheets of sites under 4.7 Å apart. Its own record lists a doubt.", "r²SCAN+rVV10": 51.5, "PBEsol": 50.3, "LDA": 70.6}, {"member": "Ta", "note": "As the cell repeats, its added La and Ta atoms form endless rows of sites under 4.7 Å apart. The rutile cell ends in another form in PBEsol than in the LDA, so their values are for different structures, in which some distances differ by about 0.5 Å or more, even at one volume. Its own record lists a doubt.", "r²SCAN+rVV10": 50.5, "PBEsol": 43.6, "LDA": 52.4}, {"member": "V", "note": "As the cell repeats, its added La and V atoms form endless rows of sites under 4.7 Å apart. Its own record lists a doubt.", "r²SCAN+rVV10": 36.3, "PBEsol": 38.8, "LDA": 41.6}], "agreement": {"margin": 1.5, "all methods": {"on_each_member's_sign": {"agree": 4, "disagree": 0}, "on_each_pair's_order": {"agree": 5, "disagree": 0, "too_close_to_tell": 1}}, "PBEsol against r²SCAN+rVV10": {"on_each_member's_sign": {"agree": 4, "disagree": 0}, "on_each_pair's_order": {"agree": 5, "disagree": 0, "too_close_to_tell": 1}, "mean_difference": -1.62, "mean_absolute_difference_as_percent_of_the_mean_size": 6.9, "mean_absolute_difference_in_changes_between_members_as_percent_of_their_mean_size": 33.9}, "LDA against r²SCAN+rVV10": {"on_each_member's_sign": {"agree": 4, "disagree": 0}, "on_each_pair's_order": {"agree": 5, "disagree": 0, "too_close_to_tell": 1}, "mean_difference": 6.02, "mean_absolute_difference_as_percent_of_the_mean_size": 17.1, "mean_absolute_difference_in_changes_between_members_as_percent_of_their_mean_size": 80.0}}}, {"quantity": "the gap, in eV", "methods_and_checks": ["DFT in VASP at 0 K, in small ordered cells, from structures that the learned potential PET-MAD proposed. Each functional has its own relaxations, but for the hybrids and any G₀W₀, which are on the r²SCAN+rVV10 structures. Of the checks against measurements that bear on such cells, HSE06 passed 1 and missed none, as the members' records say. A doped cell is one arrangement in one shape of cell, either of which can decide the sign of a change."], "members": [{"member": "P", "note": "As the cell repeats, its added La and P atoms form endless rows of sites under 4.7 Å apart. Its own record lists a doubt.", "r²SCAN+rVV10": 3.23, "PBEsol": 2.86, "LDA": 2.84, "HSE06": 4.44, "dielectric-dependent hybrid": 4.61}, {"member": "Sb", "note": "As the cell repeats, its added Sb and La atoms form endless sheets of sites under 4.7 Å apart. Its own record lists a doubt.", "r²SCAN+rVV10": 2.64, "PBEsol": 2.29, "LDA": 2.22, "HSE06": 3.87, "dielectric-dependent hybrid": 3.86}, {"member": "Ta", "note": "As the cell repeats, its added La and Ta atoms form endless rows of sites under 4.7 Å apart. The rutile cell ends in another form in PBEsol than in the LDA, so their values are for different structures, in which some distances differ by about 0.5 Å or more, even at one volume. Its own record lists a doubt.", "r²SCAN+rVV10": 2.92, "PBEsol": 2.7, "LDA": 2.37, "HSE06": 4.13, "dielectric-dependent hybrid": 4.15}, {"member": "V", "note": "As the cell repeats, its added La and V atoms form endless rows of sites under 4.7 Å apart. Its own record lists a doubt.", "r²SCAN+rVV10": 2.53, "PBEsol": 2.21, "LDA": 2.13, "HSE06": 3.71, "dielectric-dependent hybrid": 3.73}], "agreement": {"margin": 0.02, "all methods": {"on_each_member's_sign": {"agree": 4, "disagree": 0}, "on_each_pair's_order": {"agree": 6, "disagree": 0}}, "PBEsol against r²SCAN+rVV10": {"on_each_member's_sign": {"agree": 4, "disagree": 0}, "on_each_pair's_order": {"agree": 6, "disagree": 0}, "mean_difference": -0.315, "mean_absolute_difference_as_percent_of_the_mean_size": 11.1, "mean_absolute_difference_in_changes_between_members_as_percent_of_their_mean_size": 20.2}, "LDA against r²SCAN+rVV10": {"on_each_member's_sign": {"agree": 4, "disagree": 0}, "on_each_pair's_order": {"agree": 6, "disagree": 0}, "mean_difference": -0.44, "mean_absolute_difference_as_percent_of_the_mean_size": 15.5, "mean_absolute_difference_in_changes_between_members_as_percent_of_their_mean_size": 21.0}, "HSE06 against r²SCAN+rVV10": {"on_each_member's_sign": {"agree": 4, "disagree": 0}, "on_each_pair's_order": {"agree": 6, "disagree": 0}, "mean_difference": 1.21, "mean_absolute_difference_as_percent_of_the_mean_size": 42.7, "mean_absolute_difference_in_changes_between_members_as_percent_of_their_mean_size": 6.3}, "dielectric-dependent hybrid against r²SCAN+rVV10": {"on_each_member's_sign": {"agree": 4, "disagree": 0}, "on_each_pair's_order": {"agree": 6, "disagree": 0}, "mean_difference": 1.26, "mean_absolute_difference_as_percent_of_the_mean_size": 44.4, "mean_absolute_difference_in_changes_between_members_as_percent_of_their_mean_size": 23.1}}}]}